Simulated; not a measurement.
{"subject": "Segregation of C to the coincidence interface of Ir(111) with bcc Ta(110)", "series": ["Guests at the coincidence interface of Ir(111) with bcc Ta(110), in which the guest changes", "C at the interfaces of Ir (fcc), in which the other material or the faces that meet changes"], "method": "Plane-wave PAW r²SCAN, at a cutoff of 570 eV, with no spin–orbit coupling, zero-point energy or entropy. The periodic cell has 112 sites and one guest for every 0.77 nm² of the interface, 8.2 Å from its images. Its size is fixed, and its second interface, whose atoms are held, is 13.4 Å away across the Ir. The learned potential PET-MAD proposed forms at the interface from 72 starts, and from more in a second search. r²SCAN relaxed 8 of those forms, mostly the likeliest to be lowest. The perfect crystal, in a cell of 108 sites, was searched likewise. The starts had the guest both on sites and in holes, and an atom that it replaces goes to the perfect crystal. A guest beside a vacancy wasn't tried, and a large one may lie lower there. Nor was it tried on the sites of the Ta or inside that, where it may lie lower. Relaxations ran to 0.015 eV/Å, looser than the program's default, on 5 k-points with a Gaussian smearing of 0.25 eV. Each energy is a single point on 33 k-points, at a smearing of 0.15 eV, with a search for lower electronic states, extrapolated to no smearing. In those the program solves a few k-points and interpolates to the rest, which isn't its default, and the search's trials take a coarser mesh. The other cells' meshes are about as dense. The other methods are such single points on r²SCAN's lowest structures, scaled to their own volume of Ir: PBEsol (390 eV, lengths × 0.9959) and RPBE (390 eV, lengths × 1.011). Neighbours are an element's atoms up to 1.25 times as far as its nearest. A segregation energy is a form's energy less that of the guest's lowest form in the perfect crystal, so a negative one means that the interface binds it. Whether the guest would dissolve or precipitate isn't tested.", "known_errors": "In our tests on 6 cases at interfaces, twice the area moved the lowest segregation energy by 0.04 eV on average (8% of the mean size, and at most 0.11 eV), and the change in the work of separation by 0.07 eV on average (8% of the mean size, and at most 0.18 eV). Harder searches on other potentials found a form over 0.05 eV lower, in the bulk or at the interface, in none of 20 random cases, and on the faces in 4 of 20. None of those tests had a compound wire or SiO2. ", "lab_check": "Too few measurements could be compared to pass or fail our segregation energies at interfaces. Against the only one, a loosely measured enthalpy at Al's interface with Al₂O₃, r²SCAN bound the guest too weakly, by 57% of the measured size.", "clean_interface": {"method": "r²SCAN", "surface_cells_of_wire_and_partner": [6, 5], "angle_between_their_shortest_lattice_vectors_deg": 19.5, "wire_strain_percent": 0, "partner_principal_strains_percent": [0.8, -1.3], "wire_thickness_A": 13.4, "partner_thickness_A": 9.3, "wire_atoms_in_a_full_layer": 12, "wire_atoms_added_at_the_interface": 0, "wires_outer_layers": [{"atoms": 12, "spacing_from_the_partners_first_layer_A": 2.3}], "pairs_across_the_interface": {"Ir-Ta": {"shortest_A": 2.51, "within_3.73_A": {"pairs_per_nm2": 52.1, "mean_A": 3.0}}}, "work_of_separation_J_m2": 5.7, "work_of_parting_one_layer_within_the_wire_J_m2": 3.67, "found_by": "learned potentials' searches over translations and the number of the wire's atoms, with the lowest forms relaxed in r²SCAN. The orientation and termination were chosen, and the interface was kept sharp."}, "in_the_perfect_crystal": [{"form": "interstitial", "r²SCAN": {"nearest_site_of_the_clean_cell_A": 1.92, "guest_to_neighbours_A": {"Ir": [2.03, 2.03, 2.03, 2.03, 2.03, 2.03]}, "guest_Voronoi_volume_A3": 8.4, "largest_move_of_the_host_A": 0.11, "guest_Bader_charge_e": -0.67}}, {"form": "off its site, with one Ir site left empty 1.9 Å away", "r²SCAN": {"site_without_the_guest": {"neighbours": "12 Ir at a mean 2.72 Å", "Voronoi_volume_A3": 14.2}, "guest_off_that_site_A": 1.86, "guest_to_neighbours_A": {"Ir": [1.99, 1.99, 1.99, 1.99, 2.05]}, "guest_Voronoi_volume_A3": 11.3, "largest_move_of_the_host_A": 0.08, "guest_Bader_charge_e": -0.59, "above_the_lowest_eV": 0.56}}], "at_the_interface": [{"form": "interstitial, 1.5 Å from the plane, towards the Ta", "such_places_per_nm2": 2.6, "r²SCAN": {"nearest_site_of_the_clean_cell_A": 1.71, "guest_to_neighbours_A": {"Ta": [2.04, 2.05, 2.08, 2.17, 2.17]}, "guest_Voronoi_volume_A3": 11.0, "largest_move_of_the_host_A": 0.36, "guest_Bader_charge_e": -1.79, "segregation_energy_eV": -2.76}}, {"form": "interstitial, 1.2 Å from the plane, towards the Ta", "such_places_per_nm2": 2.6, "r²SCAN": {"nearest_site_of_the_clean_cell_A": 1.69, "guest_to_neighbours_A": {"Ta": [2.05, 2.07, 2.15, 2.16, 2.23], "Ir": [2.32]}, "guest_Voronoi_volume_A3": 10.2, "largest_move_of_the_host_A": 0.38, "guest_Bader_charge_e": -1.77, "segregation_energy_eV": -2.68}}, {"form": "interstitial, 1.3 Å from the plane, towards the Ta", "such_places_per_nm2": 2.6, "r²SCAN": {"nearest_site_of_the_clean_cell_A": 1.68, "guest_to_neighbours_A": {"Ta": [2.04, 2.07, 2.15, 2.17, 2.22], "Ir": [2.39]}, "guest_Voronoi_volume_A3": 10.3, "largest_move_of_the_host_A": 0.36, "guest_Bader_charge_e": -1.77, "segregation_energy_eV": -2.63}}, {"form": "interstitial, on the plane", "such_places_per_nm2": 2.6, "r²SCAN": {"nearest_site_of_the_clean_cell_A": 1.8, "guest_to_neighbours_A": {"Ir": [2.0, 2.01, 2.04], "Ta": [2.17, 2.19, 2.28]}, "guest_Voronoi_volume_A3": 9.8, "largest_move_of_the_host_A": 0.24, "guest_Bader_charge_e": -1.12, "segregation_energy_eV": -1.73}}, {"form": "interstitial, on the plane", "such_places_per_nm2": 2.6, "r²SCAN": {"nearest_site_of_the_clean_cell_A": 1.78, "guest_to_neighbours_A": {"Ir": [1.98, 2.07, 2.07], "Ta": [2.11, 2.24, 2.27]}, "guest_Voronoi_volume_A3": 9.8, "largest_move_of_the_host_A": 0.21, "guest_Bader_charge_e": -1.17, "segregation_energy_eV": -1.59}}, {"form": "interstitial, on the plane", "such_places_per_nm2": 2.6, "r²SCAN": {"nearest_site_of_the_clean_cell_A": 1.87, "guest_to_neighbours_A": {"Ir": [1.98, 2.02, 2.1], "Ta": [2.11, 2.19, 2.27]}, "guest_Voronoi_volume_A3": 9.6, "largest_move_of_the_host_A": 0.23, "guest_Bader_charge_e": -1.19, "segregation_energy_eV": -1.56}}], "lowest_form": {"segregation_energy_eV": {"r²SCAN": -2.76, "PBEsol": -2.56, "RPBE": -2.46}, "agreement": "The methods agree on the sign. In r²SCAN, PBEsol and RPBE the interface binds the guest. They span 0.30 eV, or 11% of the largest."}, "cohesion": {"method": "The cell is parted between its two materials by 13 Å of vacuum, with a dipole correction, and relaxed. The change in the work of separation is the guest's energy on the faces less that in its lowest form at the interface (Rice and Wang's measure), so a positive one strengthens it and a negative one embrittles it. This is ideal brittle parting, with no plasticity, and it matters only as far as the guest gathers there. r²SCAN relaxed 2 of the potential's forms on the faces. The two materials stay joined at the cell's second interface.", "lab_check": "This sort missed its lab check, of the sign of a guest's effect on adhesion. With the guest in the lowest form that counted on either face, r²SCAN (in some cases r²SCAN+rVV10) had the right sign in 12 of 13 cases where it lowers a measured adhesion, and in 6 of 11 where it raises one (3 of 11 before we found values on oxides' faces unsound, and stopped counting them). With the guest kept on the wire's face those were 9 of 13 and 9 of 11. Most of the measurements are loose, and a bare face can be far more reactive than a real one.", "doubts": ["Some of these results are doubtful; see the notes after them."], "with_the_guest_on_the_face_of_the_wire": {"form": "added, 1.1 Å beyond the outermost plane of the face of Ir", "r²SCAN": {"guest_to_neighbours_A": {"Ir": [1.93, 1.93, 1.93]}, "largest_move_of_the_host_A": 0.12, "guest_Bader_charge_e": -0.49, "change_in_work_function_eV": 0.04, "segregation_energy_eV": -2.37}, "change_in_work_of_separation_eV_per_guest": {"r²SCAN": 0.39, "PBEsol": 0.38, "RPBE": 0.31}, "at_this_coverage": {"r²SCAN": {"J_m2": 0.08, "percent_of_the_clean_work": 1.4}}, "agreement": "The methods agree on the sign. In r²SCAN, PBEsol and RPBE it raises the work of this parting, which isn't the easiest. They span 0.08 eV, or 21% of the largest."}, "with_the_guest_on_the_face_of_the_other_material": {"form": "added, 0.3 Å beyond the outermost plane of the face of Ta", "r²SCAN": {"guest_to_neighbours_A": {"Ta": [2.05, 2.05, 2.21, 2.21, 2.49]}, "largest_move_of_the_host_A": 0.39, "guest_Bader_charge_e": -1.84, "change_in_work_function_eV": -0.05, "segregation_energy_eV": -4.02}, "change_in_work_of_separation_eV_per_guest": {"r²SCAN": -1.26, "PBEsol": -1.06, "RPBE": -1.15}, "at_this_coverage": {"r²SCAN": {"J_m2": -0.26, "percent_of_the_clean_work": -4.6}}, "agreement": "The methods agree on the sign. In r²SCAN, PBEsol and RPBE it lowers the work of separation of the interface. They span 0.20 eV, or 16% of the largest."}, "notes_on_the_results": {"doubts": ["The clean Ir parts more easily within itself, so this isn't where the joint would break, and its own atoms may also gain by staying on the other face."]}}, "structure": {"about": "The lowest form at the interface, relaxed in r²SCAN, in Å, from the guest outwards. The interface is normal to z.", "cell": [[-4.078, 7.063, 0.0], [-6.797, -7.063, 0.0], [-0.947, -0.616, 22.764]], "atoms": "C 0.00 0.00 0.00; Ta -1.81 0.85 -0.43; Ta 1.81 -0.88 -0.42; Ta 0.00 -0.02 2.08; Ta 1.01 1.89 -0.34; Ta -0.96 -1.92 -0.36; Ir -1.23 0.03 -2.80; Ir 1.46 0.12 -2.77; Ir 0.17 -2.31 -2.61; Ta 2.48 1.38 2.06; Ta -0.55 2.80 2.05; Ta -2.49 -1.42 2.05; Ta 0.54 -2.83 2.05; Ir 0.03 2.45 -2.60; Ta -3.04 1.42 2.06; Ta 3.03 -1.46 2.07; Ta -2.03 3.52 -0.34; Ta 4.00 0.82 -0.31; Ta -4.02 -0.81 -0.32; Ir -2.61 -2.24 -2.58; Ir -2.65 2.40 -2.66; Ir 2.77 2.36 -2.58; Ir 2.83 -2.27 -2.65; Ta -1.55 0.70 4.36; Ta 1.52 -0.75 4.38; Ir -3.95 0.16 -2.65; Ta -3.38 -3.52 -0.34; Ta 0.93 2.09 4.34; Ta 0.39 4.89 -0.35; Ta -0.97 -2.12 4.35; Ta -0.37 -4.92 -0.31; Ir 4.19 -0.01 -2.67; Ir 0.09 0.89 -4.93; Ta 1.89 4.21 2.03; Ta -1.91 -4.23 2.04; Ir -1.23 -1.53 -4.93; Ir 1.47 -1.49 -4.92; Ir -1.35 -4.63 -2.62; Ir 1.55 4.75 -2.63; Ir -2.60 0.85 -4.94; Ir 2.85 0.84 -4.91; Ta -5.45 -0.02 2.03; Ta 3.91 0.67 4.34; Ta -3.95 -0.73 4.35; Ta -2.05 3.50 4.37; Ir 1.46 3.20 -4.87; Ir -1.28 3.23 -4.92; Ir 0.08 -3.86 -4.89; Ir -3.96 -1.48 -4.89; Ta 0.40 4.91 4.34; Ta -3.41 -3.56 4.36; Ta -0.44 -4.95 4.34; Ta -0.04 -0.05 6.69; Ir -2.64 -3.83 -4.90; Ir 0.12 -0.71 -7.12; Ta 2.33 1.44 6.65; Ta -0.53 2.71 6.68; Ta 0.53 -2.77 6.68; Ta -2.42 -1.48 6.69; Ir 0.14 5.54 -4.92; Ir -1.25 1.65 -7.13; Ir 1.48 1.65 -7.12; Ta -3.11 1.44 6.65; Ta 3.02 -1.48 6.69; Ir -2.60 -0.71 -7.12; Ir 2.84 -0.71 -7.12; Ir -1.26 -3.08 -7.12; Ir 1.46 -3.06 -7.12; Ir -1.27 -6.20 -4.89; Ir 0.11 3.99 -7.11; Ta 1.89 4.29 6.68; Ta -1.89 -4.36 6.68; Ir 4.19 1.65 -7.11; Ir 2.82 4.00 -7.11; Ta -5.48 -0.05 6.69; Ir 0.11 -5.42 -7.11; Ir 0.58 1.08 8.96; Ir -0.81 -1.36 8.95; Ir -2.09 1.01 8.91; Ir 1.83 -1.29 8.96; Ir -1.24 0.09 -9.33; Ir 1.48 0.08 -9.33; Ir 3.35 1.01 8.91; Ir 0.10 -2.28 -9.32; Ir 0.11 2.43 -9.32; Ir 1.47 6.35 -7.11; Ir -0.87 3.46 9.05; Ir -3.61 -1.29 8.96; Ir 0.52 -3.75 9.00; Ir 1.88 3.31 9.00; Ir -2.61 -2.28 -9.33; Ir -2.61 2.43 -9.33; Ir -2.23 -3.60 9.05; Ir 2.83 -2.28 -9.32; Ir 2.83 2.43 -9.33; Ir -3.96 0.08 -9.33; Ir 4.20 0.09 -9.32; Ir -1.25 -4.64 -9.34; Ir 1.47 4.79 -9.32; Ir 0.55 5.70 8.95; Ir -0.78 -5.98 8.96; Ir -0.80 0.23 11.23; Ir 1.90 0.26 11.21; Ir 0.52 -2.13 11.24; Ir 0.50 2.62 11.25; Ir -2.21 -2.07 11.25; Ir -2.18 2.58 11.23; Ir -3.54 0.26 11.20; Ir 3.23 -2.07 11.25; Ir 3.25 2.58 11.23; Ir -0.86 -4.44 11.25; Ir 4.63 0.23 11.23; Ir 1.88 4.94 11.23"}, "run_times": ["relaxations with the learned potential PET-MAD, which propose the guest's sites, 4 runs (108 to 112 atoms): 80 to 175 s each on 16 vCPUs (AMD EPYC).", "r²SCAN relaxation, 14 runs (108 to 113 atoms): 135 to 841 s each on 8 vCPUs (AMD EPYC, Intel Xeon).", "r²SCAN single point, with a search for lower electronic states, in the DFT code, 7 runs (108 to 113 atoms): 302 to 1,222 s each on 16 vCPUs (AMD EPYC, Intel Xeon).", "r²SCAN single point, with a search for lower electronic states, in the DFT code, 3 runs (108 to 112 atoms): 42 to 77 s each on one H200.", "PBEsol stresses of the perfect crystal, for its lattice, in the DFT code (1 atoms): 5 s on 16 vCPUs (AMD EPYC).", "PBEsol single point, with a search for lower electronic states, in the DFT code, 4 runs (109 to 113 atoms): 22 to 35 s each on one H100.", "PBEsol single point, with a search for lower electronic states, in the DFT code, 3 runs (108 to 112 atoms): 19 to 27 s each on one H200.", "RPBE stresses of the perfect crystal, for its lattice, in the DFT code (1 atoms): 5 s on 16 vCPUs (AMD EPYC).", "RPBE single point, with a search for lower electronic states, in the DFT code, 4 runs (108 to 112 atoms): 21 to 28 s each on one H200.", "r²SCAN single point, with a search for lower electronic states, in the DFT code, 3 runs (113 atoms): 52 to 100 s each on one H100.", "RPBE single point, with a search for lower electronic states, in the DFT code, 3 runs (113 atoms): 29 to 35 s each on one H100.", "r²SCAN relaxation (112 atoms): 18 s on one H200.", "r²SCAN relaxation, 3 runs (112 to 113 atoms): 19 to 23 s each on one H100."]}